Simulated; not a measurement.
{"formula": "ScP3O9", "space_group": "Cc", "property": "surface energy and band edges", "of": {"face": "(1 0 -1)", "terminations": ["O, with half a plane of O at 0.69 Å and P at 1.13 Å beneath it as cut", "half a plane of O, with P at 1.15 Å beneath it as cut"]}, "method": {"name": "r²SCAN on a slab", "program": "dft"}, "notes": ["The cut isn't flat, but goes round some atoms.", "The cut breaks 5.6 Sc–O (2.07 to 2.10 Å) and 2.8 P–O (1.60 Å) bonds per nm², for the two new faces together.", "The slab's two sides differ, so its energy and stress are their means, and any pair of numbers is in the order of the terminations.", "The slab is bare and stoichiometric. A learned potential (PET-OMat) chose its cut.", "The remaining notes are on the crystal's structure and ground state.", "The gap in r²SCAN is typically 20 to 30% too narrow, by our tests."], "caution": "Some of these results are doubtful; see the notes after them.", "values": {"mean_surface_energy_J_per_m2": null, "ionisation_energy_eV": null, "electron_affinity_eV": null}, "structure": {"cell": {"a": 13.619, "b": 6.569, "c": 9.718, "beta": 127.13}, "sites": [["Sc", "4a", 0, 0.2358, 0], ["P", "4a", 0.1439, 0.1044, 0.829], ["P", "4a", 0.2417, 0.4329, 0.7285], ["P", "4a", 0.3543, 0.0851, 0.6691], ["O", "4a", 0.0397, 0.1228, 0.8393], ["O", "4a", 0.1285, 0.0444, 0.2018], ["O", "4a", 0.1536, 0.4182, 0.0952], ["O", "4a", 0.1709, 0.323, 0.7908], ["O", "4a", 0.2599, 0.2615, 0.6295], ["O", "4a", 0.2692, 0.067, 0.0145], ["O", "4a", 0.3621, 0.4905, 0.3824], ["O", "4a", 0.3974, 0.0217, 0.3318], ["O", "4a", 0.4488, 0.1678, 0.653]], "relaxed_in": "r²SCAN", "starting_structure": "a calculated one from the Materials Cloud three-dimensional crystals database, as copied in the data set Massive Atomic Diversity", "slab": {"atoms": 130, "thickness_A": 24.1, "surface_cell": {"a": 6.57, "b": 10.96, "gamma": 90.0}}}, "ground_state": {"method": "r²SCAN", "program": "dft", "energy_above_hull_meV_per_atom": 8, "magnetic_order": "none"}, "notes_on_the_results": {"notes": ["As cut, the slab has an electric field inside, from a polar cut or from charge that passes between its sides, and it wasn't relaxed. Another termination of this face needn't have one. Such a field tilts a slab's levels, and makes its energy depend on its thickness. So its figures are unreliable, and none is given as a value.", "The remaining notes are on the crystal's structure and ground state.", "The crystal lies 8 meV per atom above another structure of this formula, one from the Materials Project in space group I-43d."], "on_the_method": {"known_error": "None applies, since it gives no value."}}, "run_times": {"this_property": ["The learned potential PET-OMat, first guess at the structure, which DFT may not use (26 atoms): 10 s on 4 vCPUs (AMD EPYC).", "The learned potential PET-OMat, screening and relaxations of candidate slabs, 7 runs: from 2.6 min (at most 128 atoms, 1 face) to 16 min (at most 128 atoms, 12 faces) on 16 vCPUs, summing to 39 min.", "r²SCAN single point, 18 runs: from 22 s (78 atoms, 9 k-points, cell with vacuum) to 12 min (130 atoms, 36 k-points, cell with vacuum) on 16 vCPUs, summing to 65 min.", "r²SCAN single point, 6 runs (26 atoms): from 22 s to 59 s (both of those: 42 k-points) on 4 vCPUs, summing to 3.5 min.", "r²SCAN single point with band energies, 2 runs (26 atoms, bands at 1 k-point): 14 s (18 k-points) and 19 s (30 k-points) on 4 vCPUs (Intel Xeon).", "HSE06 single point with band energies (26 atoms, 18 k-points, bands at 2 k-points): 23 s on 16 vCPUs (AMD EPYC).", "Together these used 28 vCPU-hours.", "These runs were for 6 cuts of its faces together."]}}